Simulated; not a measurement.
{"series": "Scattering at one chosen face of each conductor, with a thin quenched layer of SiO2", "what_changes": "the conductor, and with it the face", "about": "These values are gathered from the members' own records, and the series may have further members that aren't given here. A pair of members is compared in the methods that have both. The methods disagree on it if two put it in opposite orders, each by more than any stated margin, and it's otherwise too close to tell if one is within that margin. Signs are counted likewise. A percentage is null where the mean size is within the margin. Agreement between methods doesn't show that they're right.", "quantities": [{"quantity": "drift_lost", "methods_and_checks": ["Plane-wave PAW DFT in the DFT code gave the probabilities with which the face reflects each Bloch state at the Fermi level of a half-infinite crystal into each other one. Boltzmann's equation then gave what that costs a current along the face, with the crystal's own band velocities and one mean free path for all states. Nothing is fitted. Structures were relaxed in r²SCAN (with rVV10 under a sheet), in cells about 1 nm wide, but for steps and ordered layers. A learned potential first relaxed any defects and roughness, and annealed or melted any cover that was laid at random, which may have ordered. All methods share those structures. Faces and their endings were chosen by their geometry, and not by their energies. drift_lost is 0 for a face that keeps every electron's velocity along it, and 1 for a diffuse one, and it passes 1 where electrons are turned back. One minus it is the specularity that gives a thick film the same resistivity under Fuchs' boundary condition on this crystal's own Fermi surface. That isn't the one that the free-electron formula would fit, nor the share that keeps its wavevector. The added resistivity times the thickness is for one such face on a film that is much thicker than the mean free path, and doesn't depend on that path. Both are means over the current's directions in the face, unless one is named. A point defect's cross-section is the rise in drift_lost over the flat bare face's, times the area for each defect. The atoms are frozen. Left out are roughness on scales beyond the cell, any conduction by surface states or by a covering layer itself, collisions while an electron lingers at the face, and a thin film's own quantised bands. This method missed its lab check. The main method differed from 14 measured rises in resistivity of thin single-crystal films, of 6 elemental metals, by a factor of 1.8 on average (all too low), with a guessed roughness or cover and the other face diffuse. In the one magnet it was over fourfold too low. It differed from 12 measured effects of covering or roughening a face by a factor of 2.0 on average, and on differences between one metal's covers did hardly better than predicting none. Nearly all of those measurements are from one laboratory. No compound has a firm check. Earlier calculations of scattering at faces missed too. For adsorbates in eight small cells, a cutoff of 570 eV, a thicker slab and a denser self-consistent mesh each moved drift_lost by at most 1.5%, four times the summed k-points by at most 3% (but one bare face's by 7%), and a deeper and finer relaxation by at most 6%. Cells 1.5 times as wide moved it by at most 3% for four rough faces and by +13% for an oxidised one, and raised four lone adsorbates' cross-sections by 0 to 23%. A smearing of 0.2 eV can itself change a face's reflections. Quantum wave packets, in tight-binding models fitted to DFT, were run on wide unrelaxed films 4 to 10 nm thick, with a lifetime of 15 fs. Their rise over the bulk's resistivity was the following multiple of this model's for the same finite film: 1.07 to 1.4 for rough Cu(111) and Cu(100), 1.4 to 1.6 for rough Rh(111), 1.6 to 2.4 for rough Mo(100), 0.8 to 0.9 for flat Cu(111), 1.2 to 1.3 for flat Rh(111), and 1.6 to 1.9 for flat Mo(100). On flat Cu(100) they gave a rise of 2 to 4%, where this model gives under 0.5%."], "members": [{"member": "Cu(111)"}, {"member": "Al(111)", "r²SCAN": 0.888, "PBEsol": 0.896, "LAK": 0.888}, {"member": "Al3Hf(112)", "r²SCAN": 0.894, "PBEsol": 0.891, "LAK": 0.899, "PBEsol+SOC": 0.892}, {"member": "Al3Li(111)", "r²SCAN": 0.916, "PBEsol": 0.931, "LAK": 0.907}, {"member": "Al3Lu(111)", "r²SCAN": 0.82, "PBEsol": 0.805, "LAK": 0.828}, {"member": "Al3Ti(112)", "r²SCAN": 0.917, "PBEsol": 0.925, "LAK": 0.915}, {"member": "Al3Y(0001)", "r²SCAN": 0.743, "PBEsol": 0.758, "LAK": 0.73}, {"member": "AuAl(010)"}, {"member": "AuAl2(110)", "note": "In this cell the flat bare face is reconstructed, with its outermost atoms 0.11 Å rms off the crystal's period. It may differ in another cell or when warm.", "r²SCAN": 0.827, "PBEsol": 0.834, "LAK": 0.825, "PBEsol+SOC": 0.817}, {"member": "B2-RuSi(110)", "note": "Its two samples' drift_lost differs by 0.11. Its own record has a doubt.", "PBEsol": 0.523, "LAK": 0.546}, {"member": "Co(0001)"}, {"member": "CoAl(110)"}, {"member": "Cr3Si(100), ending in Cr and Si"}, {"member": "Cu2Al3(11-20)", "note": "Its own record has a doubt.", "r²SCAN": 0.836, "PBEsol": 0.815, "LAK": 0.829}, {"member": "Cu3Al(100)", "note": "Its two samples' drift_lost differs by 0.11.", "r²SCAN": 0.521, "LAK": 0.513}, {"member": "CuAl(001), ending in Al that lies 0.22 Å above the next layer, of Al (cut 1)", "note": "In this cell the flat bare face is reconstructed, with its outermost atoms 0.42 Å rms off the crystal's period. It may differ in another cell or when warm.", "r²SCAN": 0.821, "PBEsol": 0.819, "LAK": 0.815}, {"member": "CuAl2(110), ending in Al that lies 1.35 Å above the next layer, of Al (cut 1)", "note": "Its two samples' drift_lost differs by 0.10.", "r²SCAN": 0.781, "PBEsol": 0.776, "LAK": 0.781}, {"member": "Ir(111)", "r²SCAN": 0.837, "PBEsol": 0.834, "LAK": 0.845, "PBEsol+SOC": 0.815}, {"member": "IrAl(110)", "note": "Its two samples' drift_lost differs by 0.12. Its own record has a doubt."}, {"member": "L12-Al3Zr(111)", "note": "Its own record has a doubt."}, {"member": "Mo(110)", "r²SCAN": 0.717, "PBEsol": 0.731, "LAK": 0.716}, {"member": "Mo3Si(100), ending in Mo and Si", "r²SCAN": 0.521, "PBEsol": 0.541, "LAK": 0.51}, {"member": "Ni2Al3(11-20)"}, {"member": "NiAl(110)", "r²SCAN": 0.606, "PBEsol": 0.59, "LAK": 0.615}, {"member": "NiSi2(111), ending in Si that lies 0.78 Å above the next layer, of Ni", "r²SCAN": 0.707, "PBEsol": 0.708, "LAK": 0.723}, {"member": "OsAl(110)", "note": "In this cell the flat bare face is reconstructed, with its outermost atoms 0.16 Å rms off the crystal's period. It may differ in another cell or when warm. Its two samples' drift_lost differs by 0.08.", "r²SCAN": 0.777, "PBEsol": 0.797, "LAK": 0.774, "PBEsol+SOC": 0.751}, {"member": "Pd2Si(0001), ending in Pd and Si that lies 1.75 Å above the next layer, of Pd and Si (cut 1)", "note": "Its two samples' drift_lost differs by 0.24.", "r²SCAN": 0.66, "PBEsol": 0.673, "LAK": 0.648}, {"member": "PdSi(010)", "note": "Its two samples' drift_lost differs by 0.05.", "r²SCAN": 0.925, "PBEsol": 0.931, "LAK": 0.921}, {"member": "Pt2Al3(01-12)", "r²SCAN": 0.884, "PBEsol": 0.881, "LAK": 0.891, "PBEsol+SOC": 0.881}, {"member": "Pt2Si(112)", "note": "Its two samples' drift_lost differs by 0.08.", "r²SCAN": 0.889, "PBEsol": 0.884, "LAK": 0.891, "PBEsol+SOC": 0.893}, {"member": "PtSi(010)"}, {"member": "Rh(111)", "r²SCAN": 0.895, "PBEsol": 0.883, "LAK": 0.922}, {"member": "Rh2Si(010)", "note": "Its own record has a doubt."}, {"member": "RhAl(110)", "note": "Its own record has a doubt."}, {"member": "RhSi(010)", "r²SCAN": 0.929, "PBEsol": 0.938, "LAK": 0.905}, {"member": "Ru(0001)", "r²SCAN": 0.493, "PBEsol": 0.491, "LAK": 0.496}, {"member": "Ru2Al3(110)", "r²SCAN": 0.826, "PBEsol": 0.827, "LAK": 0.828}, {"member": "RuAl(110)", "r²SCAN": 0.72, "PBEsol": 0.72, "LAK": 0.738}, {"member": "ScAl(110)", "note": "In this cell the flat bare face is reconstructed, with its outermost atoms 0.30 Å rms off the crystal's period. It may differ in another cell or when warm. Its two samples' drift_lost differs by 0.06.", "r²SCAN": 0.423, "PBEsol": 0.45, "LAK": 0.412}, {"member": "TiAl(111)"}, {"member": "TiSi2(001)", "note": "In this cell the flat bare face is reconstructed, with its outermost atoms 0.16 Å rms off the crystal's period. It may differ in another cell or when warm. Its two samples' drift_lost differs by 0.13.", "r²SCAN": 0.73, "PBEsol": 0.731, "LAK": 0.733}, {"member": "V3Si(100), ending in Si and V"}, {"member": "VSi2(0001)"}, {"member": "W(110)", "r²SCAN": 0.637, "PBEsol": 0.676, "LAK": 0.619, "PBEsol+SOC": 0.683}, {"member": "Zr3Al(111)"}]}, {"quantity": "one face's added resistivity times the film's thickness, in µΩ cm nm", "methods_and_checks": ["Plane-wave PAW DFT in the DFT code gave the probabilities with which the face reflects each Bloch state at the Fermi level of a half-infinite crystal into each other one. Boltzmann's equation then gave what that costs a current along the face, with the crystal's own band velocities and one mean free path for all states. Nothing is fitted. Structures were relaxed in r²SCAN (with rVV10 under a sheet), in cells about 1 nm wide, but for steps and ordered layers. A learned potential first relaxed any defects and roughness, and annealed or melted any cover that was laid at random, which may have ordered. All methods share those structures. Faces and their endings were chosen by their geometry, and not by their energies. drift_lost is 0 for a face that keeps every electron's velocity along it, and 1 for a diffuse one, and it passes 1 where electrons are turned back. One minus it is the specularity that gives a thick film the same resistivity under Fuchs' boundary condition on this crystal's own Fermi surface. That isn't the one that the free-electron formula would fit, nor the share that keeps its wavevector. The added resistivity times the thickness is for one such face on a film that is much thicker than the mean free path, and doesn't depend on that path. Both are means over the current's directions in the face, unless one is named. A point defect's cross-section is the rise in drift_lost over the flat bare face's, times the area for each defect. The atoms are frozen. Left out are roughness on scales beyond the cell, any conduction by surface states or by a covering layer itself, collisions while an electron lingers at the face, and a thin film's own quantised bands. This method missed its lab check. The main method differed from 14 measured rises in resistivity of thin single-crystal films, of 6 elemental metals, by a factor of 1.8 on average (all too low), with a guessed roughness or cover and the other face diffuse. In the one magnet it was over fourfold too low. It differed from 12 measured effects of covering or roughening a face by a factor of 2.0 on average, and on differences between one metal's covers did hardly better than predicting none. Nearly all of those measurements are from one laboratory. No compound has a firm check. Earlier calculations of scattering at faces missed too. For adsorbates in eight small cells, a cutoff of 570 eV, a thicker slab and a denser self-consistent mesh each moved drift_lost by at most 1.5%, four times the summed k-points by at most 3% (but one bare face's by 7%), and a deeper and finer relaxation by at most 6%. Cells 1.5 times as wide moved it by at most 3% for four rough faces and by +13% for an oxidised one, and raised four lone adsorbates' cross-sections by 0 to 23%. A smearing of 0.2 eV can itself change a face's reflections. Quantum wave packets, in tight-binding models fitted to DFT, were run on wide unrelaxed films 4 to 10 nm thick, with a lifetime of 15 fs. Their rise over the bulk's resistivity was the following multiple of this model's for the same finite film: 1.07 to 1.4 for rough Cu(111) and Cu(100), 1.4 to 1.6 for rough Rh(111), 1.6 to 2.4 for rough Mo(100), 0.8 to 0.9 for flat Cu(111), 1.2 to 1.3 for flat Rh(111), and 1.6 to 1.9 for flat Mo(100). On flat Cu(100) they gave a rise of 2 to 4%, where this model gives under 0.5%."], "members": [{"member": "Cu(111)"}, {"member": "Al(111)", "r²SCAN": 8.41, "PBEsol": 8.0, "LAK": 8.58}, {"member": "Al3Hf(112)", "r²SCAN": 23.68, "PBEsol": 23.55, "LAK": 23.78, "PBEsol+SOC": 23.84}, {"member": "Al3Li(111)", "r²SCAN": 13.26, "PBEsol": 13.17, "LAK": 13.38}, {"member": "Al3Lu(111)", "r²SCAN": 18.0, "PBEsol": 17.05, "LAK": 18.31}, {"member": "Al3Ti(112)", "r²SCAN": 23.16, "PBEsol": 23.34, "LAK": 23.11}, {"member": "Al3Y(0001)", "r²SCAN": 44.55, "PBEsol": 46.18, "LAK": 41.88}, {"member": "AuAl(010)"}, {"member": "AuAl2(110)", "note": "In this cell the flat bare face is reconstructed, with its outermost atoms 0.11 Å rms off the crystal's period. It may differ in another cell or when warm.", "r²SCAN": 14.69, "PBEsol": 14.65, "LAK": 14.66, "PBEsol+SOC": 16.3}, {"member": "B2-RuSi(110)", "note": "Its two samples' drift_lost differs by 0.11. Its own record has a doubt.", "r²SCAN": 17.36, "PBEsol": 16.23, "LAK": 17.64}, {"member": "Co(0001)"}, {"member": "CoAl(110)"}, {"member": "Cr3Si(100), ending in Cr and Si"}, {"member": "Cu2Al3(11-20)", "note": "Its own record has a doubt.", "r²SCAN": 23.75, "PBEsol": 21.93, "LAK": 23.59}, {"member": "Cu3Al(100)", "note": "Its two samples' drift_lost differs by 0.11.", "r²SCAN": 8.71, "PBEsol": 8.25, "LAK": 9.05}, {"member": "CuAl(001), ending in Al that lies 0.22 Å above the next layer, of Al (cut 1)", "note": "In this cell the flat bare face is reconstructed, with its outermost atoms 0.42 Å rms off the crystal's period. It may differ in another cell or when warm.", "r²SCAN": 19.24, "PBEsol": 18.99, "LAK": 19.16}, {"member": "CuAl2(110), ending in Al that lies 1.35 Å above the next layer, of Al (cut 1)", "note": "Its two samples' drift_lost differs by 0.10.", "r²SCAN": 10.23, "PBEsol": 9.69, "LAK": 10.5}, {"member": "Ir(111)", "r²SCAN": 4.91, "PBEsol": 4.9, "LAK": 5.0, "PBEsol+SOC": 5.08}, {"member": "IrAl(110)", "note": "Its two samples' drift_lost differs by 0.12. Its own record has a doubt."}, {"member": "L12-Al3Zr(111)", "note": "Its own record has a doubt."}, {"member": "Mo(110)", "r²SCAN": 7.55, "PBEsol": 7.5, "LAK": 7.8}, {"member": "Mo3Si(100), ending in Mo and Si", "r²SCAN": 10.4, "PBEsol": 10.74, "LAK": 10.28}, {"member": "Ni2Al3(11-20)"}, {"member": "NiAl(110)", "r²SCAN": 8.4, "PBEsol": 8.13, "LAK": 8.56}, {"member": "NiSi2(111), ending in Si that lies 0.78 Å above the next layer, of Ni", "r²SCAN": 21.44, "PBEsol": 20.05, "LAK": 22.64}, {"member": "OsAl(110)", "note": "In this cell the flat bare face is reconstructed, with its outermost atoms 0.16 Å rms off the crystal's period. It may differ in another cell or when warm. Its two samples' drift_lost differs by 0.08.", "r²SCAN": 8.51, "PBEsol": 8.65, "LAK": 8.57, "PBEsol+SOC": 8.73}, {"member": "Pd2Si(0001), ending in Pd and Si that lies 1.75 Å above the next layer, of Pd and Si (cut 1)", "note": "Its two samples' drift_lost differs by 0.24.", "r²SCAN": 32.91, "PBEsol": 34.83, "LAK": 31.14}, {"member": "PdSi(010)", "note": "Its two samples' drift_lost differs by 0.05.", "r²SCAN": 21.25, "PBEsol": 21.76, "LAK": 20.85}, {"member": "Pt2Al3(01-12)", "r²SCAN": 25.51, "PBEsol": 25.17, "LAK": 25.95, "PBEsol+SOC": 26.29}, {"member": "Pt2Si(112)", "note": "Its two samples' drift_lost differs by 0.08.", "r²SCAN": 26.66, "PBEsol": 26.7, "LAK": 26.71, "PBEsol+SOC": 27.81}, {"member": "PtSi(010)"}, {"member": "Rh(111)", "r²SCAN": 4.64, "PBEsol": 4.61, "LAK": 4.77}, {"member": "Rh2Si(010)", "note": "Its own record has a doubt."}, {"member": "RhAl(110)", "note": "Its own record has a doubt."}, {"member": "RhSi(010)", "r²SCAN": 185.01, "PBEsol": 179.82, "LAK": 183.6}, {"member": "Ru(0001)", "r²SCAN": 3.53, "PBEsol": 3.53, "LAK": 3.56}, {"member": "Ru2Al3(110)", "r²SCAN": 42.06, "PBEsol": 40.95, "LAK": 42.46}, {"member": "RuAl(110)", "r²SCAN": 7.85, "PBEsol": 7.82, "LAK": 8.08}, {"member": "ScAl(110)", "note": "In this cell the flat bare face is reconstructed, with its outermost atoms 0.30 Å rms off the crystal's period. It may differ in another cell or when warm. Its two samples' drift_lost differs by 0.06.", "r²SCAN": 15.94, "PBEsol": 17.07, "LAK": 15.83}, {"member": "TiAl(111)"}, {"member": "TiSi2(001)", "note": "In this cell the flat bare face is reconstructed, with its outermost atoms 0.16 Å rms off the crystal's period. It may differ in another cell or when warm. Its two samples' drift_lost differs by 0.13.", "r²SCAN": 11.99, "PBEsol": 12.06, "LAK": 11.99}, {"member": "V3Si(100), ending in Si and V"}, {"member": "VSi2(0001)"}, {"member": "W(110)", "r²SCAN": 9.27, "PBEsol": 9.08, "LAK": 10.1, "PBEsol+SOC": 10.77}, {"member": "Zr3Al(111)"}]}]}